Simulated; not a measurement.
{"formula": "NiZrTe2", "space_group": "Cmce", "property": "plasma frequency and Fermi velocity", "method": {"name": "r²SCAN+rVV10", "program": "The DFT code and BoltzTraP2 26.3.1", "known_error": "In our tests on 28 metals, its plasma frequencies missed the measured ones by 13% in the median and were mostly too high, most of all in the magnets Fe and FeSn, at 1.7 and 2.6 times the measured."}, "notes": ["BoltzTraP2 interpolated the bands from 620 irreducible k-points. The sums over the Fermi surface are at 300 K, without spin–orbit coupling. The plasma frequency is Drude's, unscreened. All electrons are taken to have one mean free path λ, which isn't calculated. Correlations that make electrons heavier are left out."], "structure": {"cell": {"a": 8.033, "b": 14.698, "c": 6.698}, "sites": [["Ni", "8f", 0, 0.0607, 0.1438], ["Zr", "8d", 0.2892, 0, 0], ["Te", "8e", 0.25, 0.1601, 0.25], ["Te", "8f", 0, 0.1084, 0.7656]], "relaxed_in": "r²SCAN+rVV10", "starting_structure": "a calculated one from the Alexandria database"}, "values": {"plasma_frequency_eV": 1.79, "rms_fermi_velocity_1e5_m_per_s": 3.95, "resistivity_times_mean_free_path_1e-16_ohm_m2": 62.6, "lowest_plasma_frequency_eV": 1.14, "highest_plasma_frequency_eV": 2.13, "resistivity_times_mean_free_path_along_best_axis_1e-16_ohm_m2": 46.0, "resistivity_times_mean_free_path_along_worst_axis_1e-16_ohm_m2": 147}, "ground_state": {"method": "r²SCAN+rVV10", "program": "dft", "energy_above_hull_meV_per_atom": 14, "magnetic_order": "none"}, "notes_on_the_results": {"notes": ["The plasma frequency is 2.13 eV along a, 1.93 along c and 1.14 along b, with a root mean square of 1.79. On their own k-mesh, these sums have 0.19 states per eV and atom at the Fermi level.", "The resistivity times λ is 46.0 × 10⁻¹⁶ Ω m² along a, 51.6 along c and 147 along b, with a harmonic mean of 62.6."]}, "run_times": {"this_property": ["r²SCAN+rVV10 single point with band energies, 7 runs (16 atoms, 120 k-points): from 16 s (bands at 45 k-points) to 51 s (bands at 620 k-points) on 16 vCPUs, summing to 4.0 min.", "BoltzTraP2, band interpolation and Boltzmann transport, 4 runs (16 atoms, 7 bands): from 2 s (266 irreducible k-points) to 3 s (620 irreducible k-points) on 4 vCPUs (AMD EPYC), summing to 11 s.", "Together these used 65 vCPU-minutes."]}}